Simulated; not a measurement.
{"material": "amorphous AlBO₃ on InAs", "family": "amorphous insulators on silicon, germanium and other cubic channels", "design": {"channel": "InAs", "host": "B", "guest": "Al", "share": 0.5, "nitrogen": 0}, "what": "one periodic stack of amorphous AlBO₃ and InAs(001), with two interfaces", "formula": "Al38In48As40B38O126", "method": "A stack is periodic, with two abrupt interfaces on InAs(001), and has no native oxide, interlayer, hydrogen or fixed charge. Both of the channel's faces end in In. The insulator has just enough extra anions to take the electrons of the faces' cut bonds. The insulator was melted and quenched between the faces by the learned potential PET-MAD, with every mass set to 25 u, under restraints that keep the channel whole, its back bonds free of anions, the anions apart and the film unpolarised. Then r²SCAN relaxed it for up to about eight steps at one k-point, with the channel's inner planes held, and lined up the two sides by the potentials at their atoms. The insulator's edges are medians over 6 cells of the glass alone, which PET-MAD quenched and r²SCAN relaxed. They are from PBE0 with 1/ε∞ of exact exchange, in one snapshot of PET-MAD's zero-point and 300 K vibrations. The channel's edges are HSE06's at r²SCAN's lattice, with the valence edge raised as spin–orbit coupling raises r²SCAN's. The code is our DFT code, but for the channel's lattice and spin–orbit shift and the glass's ε∞, which are VASP's.", "check_against_measurements": {"summary": "This method failed its check, against internal photoemission from one group on 12 channels and photoemission from seven groups on silicon. Between channels, a change in the insulator's conduction edge over the channel's valence edge was 0.68 eV off (root mean square), where 0.5 was allowed and predicting no change gives 0.70. A change of insulator was 0.69 eV off for electrons, against 0.64, and 0.87 for holes, against 0.92. Without silica, both were about twice as far off as predicting no change. Against internal photoemission, the conduction edges of insulators other than silica lay 0.5 eV too low on silicon, on average, and 0.5 eV too high on germanium. Barriers for holes were 0.7 eV too high on average, and Al₂O₃'s and HfO₂'s on silicon 0.9 to 2.3 eV too high. Nine of the alloy channels weren't compared, SiGe among them. The channel's gap, which the barrier for electrons subtracts, is unchecked, as are the density, the permittivity and the bonds.", "properties": {}}, "caveats": ["The potential feels no long-range field, and it sets where the ions near the interface end up, and so the interface's dipole. Melting eight pairs again in r²SCAN moved their mean barriers by up to 0.7 eV, and the standard errors leave that out.", "A stack has a gap if r²SCAN gives it over 0.3 eV at its one k-point. The others are averaged in, and the mean is unsound if they are the majority.", "By our own rule, a cell is partly crystallised if its cations' strongest Bragg peak is over half a perfect crystal's. Glassy ones have 0.15 to 0.4 of it, and some lie between.", "The hybrid's gaps of these glasses can miss those of real films by about 2 eV either way. Silica's is 9.9 eV against a measured 8.9 (Afanas'ev and Stesmans, 2000)."], "against_photoemission": "This very pair wasn't compared. In the check's Al₂O₃ on InAs, the insulator's conduction edge over the channel's valence edge is 0.26 eV above one group's measured value, and the barrier for holes is 0.80 eV above what follows from that group's gap of the insulator. This design may miss by another amount.", "this_stack": {"electron_barrier_ev": 4.921, "hole_barrier_ev": 3.326, "r2scan_gap_at_one_k_point_ev": 1.302}, "mean_of_all_stacks": {"electron_barrier_ev": 4.861, "hole_barrier_ev": 3.383, "percent_with_a_gap": 100.0}, "partly_crystallised": false, "strongest_bragg_peak_of_the_cations": 0.106, "mean_atom_of_the_channel_faces": {"bonds_to_insulator_anions": 2.625, "bonds_to_insulator_cations": 0.438, "bonds_along_the_face": 0.0, "share_with_under_four_bonds": 0.0}, "largest_force_left_ev_angstrom": 0.151, "quench_ps": 14.4, "structure_from_learned_potential": {"lattice_angstrom": [[12.219, 0.0, 0.0], [0.0, 12.219, 0.0], [0.0, 0.0, 33.667]], "sites_fractional": [["In", 0.9961, 0.9867, 0.4533], ["In", 0.2172, 0.2323, 0.4557], ["In", 0.0252, 0.5191, 0.4439], ["In", 0.2492, 0.7618, 0.4563], ["In", 0.5137, 0.0051, 0.4633], ["In", 0.7624, 0.2252, 0.4541], ["In", 0.5149, 0.5195, 0.4373], ["In", 0.7484, 0.752, 0.4391], ["As", 0.1315, 0.3732, 0.4038], ["As", 0.3796, 0.1312, 0.4148], ["As", 0.1275, 0.8761, 0.4064], ["As", 0.3669, 0.6373, 0.4049], ["As", 0.6336, 0.3612, 0.4106], ["As", 0.8801, 0.1165, 0.4035], ["As", 0.6077, 0.8827, 0.4064], ["As", 0.8787, 0.6221, 0.4022], ["In", 0.9989, 0.2495, 0.3614], ["In", 0.2567, 0.006, 0.3645], ["In", 0.004, 0.754, 0.3609], ["In", 0.2522, 0.5026, 0.3606], ["In", 0.4979, 0.2467, 0.3638], ["In", 0.7454, 0.9986, 0.3624], ["In", 0.4976, 0.7515, 0.3603], ["In", 0.7483, 0.4936, 0.3621], ["As", 0.125, 0.125, 0.3176], ["As", 0.375, 0.375, 0.3176], ["As", 0.125, 0.625, 0.3176], ["As", 0.375, 0.875, 0.3176], ["As", 0.625, 0.125, 0.3176], ["As", 0.875, 0.375, 0.3176], ["As", 0.625, 0.625, 0.3176], ["As", 0.875, 0.875, 0.3176], ["In", 0.0, 0.0, 0.2722], ["In", 0.25, 0.25, 0.2722], ["In", 0.0, 0.5, 0.2722], ["In", 0.25, 0.75, 0.2722], ["In", 0.5, 0.0, 0.2722], ["In", 0.75, 0.25, 0.2722], ["In", 0.5, 0.5, 0.2722], ["In", 0.75, 0.75, 0.2722], ["As", 0.125, 0.375, 0.2268], ["As", 0.375, 0.125, 0.2268], ["As", 0.125, 0.875, 0.2268], ["As", 0.375, 0.625, 0.2268], ["As", 0.625, 0.375, 0.2268], ["As", 0.875, 0.125, 0.2268], ["As", 0.625, 0.875, 0.2268], ["As", 0.875, 0.625, 0.2268], ["In", 0.0, 0.25, 0.1815], ["In", 0.25, 0.0, 0.1815], ["In", 0.0, 0.75, 0.1815], ["In", 0.25, 0.5, 0.1815], ["In", 0.5, 0.25, 0.1815], ["In", 0.75, 0.0, 0.1815], ["In", 0.5, 0.75, 0.1815], ["In", 0.75, 0.5, 0.1815], ["As", 0.125, 0.125, 0.1361], ["As", 0.375, 0.375, 0.1361], ["As", 0.125, 0.625, 0.1361], ["As", 0.375, 0.875, 0.1361], ["As", 0.625, 0.125, 0.1361], ["As", 0.875, 0.375, 0.1361], ["As", 0.625, 0.625, 0.1361], ["As", 0.875, 0.875, 0.1361], ["In", 0.0007, 0.9984, 0.0895], ["In", 0.2443, 0.2527, 0.0923], ["In", 0.9978, 0.501, 0.0934], ["In", 0.25, 0.7569, 0.0901], ["In", 0.4962, 0.002, 0.0895], ["In", 0.7434, 0.2539, 0.0903], ["In", 0.5006, 0.5034, 0.0927], ["In", 0.744, 0.7577, 0.0907], ["As", 0.1106, 0.3704, 0.048], ["As", 0.3716, 0.1381, 0.0453], ["As", 0.1263, 0.8773, 0.0422], ["As", 0.3979, 0.6457, 0.0484], ["As", 0.6181, 0.3824, 0.0459], ["As", 0.8736, 0.1329, 0.0446], ["As", 0.6115, 0.8689, 0.0412], ["As", 0.8833, 0.6355, 0.0498], ["In", 0.982, 0.2626, 0.994], ["In", 0.2232, 0.0408, 0.0025], ["In", 0.0315, 0.7107, 0.0003], ["In", 0.2605, 0.5044, 0.0243], ["In", 0.4648, 0.2929, 0.0012], ["In", 0.7445, 0.0027, 0.0067], ["In", 0.5145, 0.7347, 0.9851], ["In", 0.7604, 0.508, 0.0079], ["O", 0.1745, 0.9045, 0.693], ["O", 0.4089, 0.5763, 0.5761], ["Al", 0.0279, 0.7587, 0.728], ["O", 0.3388, 0.4031, 0.9813], ["Al", 0.0106, 0.2326, 0.5005], ["Al", 0.756, 0.0565, 0.8088], ["O", 0.2878, 0.9088, 0.5621], ["O", 0.5394, 0.2249, 0.9546], ["O", 0.6965, 0.0157, 0.9444], ["Al", 0.836, 0.3739, 0.9319], ["O", 0.3648, 0.2919, 0.7176], ["O", 0.5283, 0.2743, 0.66], ["O", 0.1823, 0.7788, 0.7464], ["B", 0.9021, 0.4023, 0.8597], ["B", 0.5423, 0.9713, 0.7364], ["B", 0.213, 0.8826, 0.7309], ["O", 0.6829, 0.0811, 0.4768], ["Al", 0.7109, 0.7895, 0.8804], ["B", 0.6316, 0.4189, 0.8877], ["O", 0.6272, 0.5832, 0.555], ["B", 0.7283, 0.6787, 0.7154], ["O", 0.5665, 0.8901, 0.7625], ["O", 0.4388, 0.9719, 0.6174], ["O", 0.6294, 0.5255, 0.8757], ["B", 0.4522, 0.8521, 0.6273], ["O", 0.564, 0.8372, 0.6453], ["O", 0.7778, 0.9214, 0.8932], ["O", 0.2193, 0.518, 0.5286], ["Al", 0.0106, 0.2826, 0.5878], ["O", 0.7059, 0.375, 0.9133], ["O", 0.8848, 0.3039, 0.4911], ["O", 0.7598, 0.5815, 0.7011], ["B", 0.0656, 0.5379, 0.7318], ["B", 0.264, 0.9756, 0.4942], ["O", 0.8436, 0.7137, 0.8835], ["O", 0.3417, 0.1376, 0.5665], ["Al", 0.6414, 0.0134, 0.8912], ["O", 0.4572, 0.0416, 0.7347], ["O", 0.5489, 0.1309, 0.6171], ["B", 0.3997, 0.4839, 0.6012], ["Al", 0.8998, 0.9462, 0.7702], ["O", 0.9682, 0.2383, 0.7833], ["O", 0.6375, 0.6129, 0.9799], ["O", 0.2129, 0.1375, 0.7083], ["Al", 0.7854, 0.4431, 0.7021], ["Al", 0.4057, 0.3668, 0.8649], ["O", 0.4516, 0.7924, 0.5909], ["O", 0.4074, 0.461, 0.8286], ["Al", 0.1557, 0.8538, 0.5448], ["Al", 0.9213, 0.5992, 0.9131], ["O", 0.3212, 0.7212, 0.7909], ["B", 0.6063, 0.3002, 0.6864], ["O", 0.2202, 0.3289, 0.6493], ["O", 0.5073, 0.95, 0.5262], ["Al", 0.7217, 0.1018, 0.7153], ["O", 0.8476, 0.4407, 0.8287], ["B", 0.3102, 0.165, 0.5302], ["O", 0.5204, 0.7338, 0.5308], ["O", 0.1316, 0.6394, 0.467], ["B", 0.1938, 0.6383, 0.6882], ["Al", 0.9598, 0.0501, 0.5563], ["Al", 0.4451, 0.8396, 0.8927], ["O", 0.373, 0.1617, 0.6469], ["O", 0.9482, 0.8454, 0.7001], ["O", 0.9289, 0.2591, 0.93], ["O", 0.4111, 0.7522, 0.8538], ["Al", 0.6744, 0.8134, 0.7847], ["O", 0.3667, 0.96, 0.8922], ["O", 0.3515, 0.3981, 0.9112], ["O", 0.2627, 0.952, 0.7538], ["B", 0.4163, 0.3704, 0.7385], ["B", 0.1144, 0.9548, 0.6095], ["O", 0.1631, 0.9239, 0.4978], ["O", 0.1111, 0.336, 0.4987], ["Al", 0.2061, 0.373, 0.5352], ["Al", 0.4789, 0.4872, 0.7857], ["O", 0.0719, 0.1743, 0.8929], ["Al", 0.8652, 0.0839, 0.6425], ["O", 0.0184, 0.5677, 0.9528], ["Al", 0.6822, 0.8917, 0.6723], ["B", 0.9878, 0.2438, 0.8942], ["O", 0.3933, 0.1052, 0.94], ["O", 0.3125, 0.4151, 0.5921], ["O", 0.6352, 0.5021, 0.7936], ["O", 0.9022, 0.0644, 0.8042], ["O", 0.3645, 0.2356, 0.852], ["O", 0.0175, 0.6505, 0.8779], ["B", 0.2193, 0.7548, 0.7864], ["O", 0.8377, 0.9914, 0.7257], ["Al", 0.7433, 0.4045, 0.7961], ["B", 0.4918, 0.1538, 0.9299], ["O", 0.9452, 0.3906, 0.5685], ["B", 0.0379, 0.8036, 0.8108], ["O", 0.0209, 0.1803, 0.5499], ["Al", 0.5771, 0.6215, 0.5078], ["B", 0.2946, 0.4226, 0.9428], ["Al", 0.0989, 0.0838, 0.9307], ["O", 0.4275, 0.7884, 0.9408], ["O", 0.9978, 0.8389, 0.7742], ["B", 0.5348, 0.0283, 0.6053], ["B", 0.5788, 0.7224, 0.6617], ["O", 0.1021, 0.8574, 0.6291], ["O", 0.0704, 0.1435, 0.4658], ["O", 0.5826, 0.885, 0.8822], ["B", 0.3919, 0.1846, 0.8179], ["O", 0.1166, 0.7229, 0.6791], ["Al", 0.6121, 0.6012, 0.8315], ["O", 0.84, 0.8833, 0.4606], ["O", 0.8036, 0.5917, 0.9477], ["O", 0.6769, 0.2832, 0.8105], ["O", 0.6981, 0.4537, 0.6001], ["O", 0.3005, 0.6483, 0.6796], ["O", 0.3487, 0.9153, 0.4788], ["O", 0.1551, 0.5489, 0.7061], ["O", 0.3135, 0.7282, 0.516], ["Al", 0.5303, 0.6716, 0.5816], ["O", 0.977, 0.0326, 0.6748], ["O", 0.0031, 0.6264, 0.7411], ["O", 0.6682, 0.7291, 0.926], ["O", 0.9508, 0.3009, 0.8617], ["O", 0.9968, 0.9873, 0.9332], ["B", 0.406, 0.705, 0.8183], ["O", 0.6995, 0.9061, 0.5276], ["O", 0.8119, 0.9393, 0.6586], ["O", 0.1538, 0.327, 0.5831], ["B", 0.7775, 0.9448, 0.9323], ["O", 0.6324, 0.2357, 0.7182], ["O", 0.6978, 0.0976, 0.853], ["Al", 0.0664, 0.1131, 0.7068], ["O", 0.8683, 0.0665, 0.5928], ["O", 0.7531, 0.4619, 0.5303], ["O", 0.6707, 0.7353, 0.8319], ["O", 0.277, 0.0871, 0.5018], ["O", 0.6782, 0.7493, 0.6859], ["B", 0.9717, 0.1311, 0.7816], ["O", 0.0658, 0.9526, 0.5712], ["O", 0.4024, 0.4799, 0.7407], ["Al", 0.9565, 0.3362, 0.7471], ["O", 0.7351, 0.7198, 0.752], ["B", 0.9466, 0.7269, 0.8664], ["O", 0.1744, 0.6142, 0.9869], ["O", 0.4576, 0.5391, 0.4978], ["B", 0.3319, 0.0247, 0.9207], ["B", 0.1269, 0.5479, 0.9577], ["Al", 0.6094, 0.4923, 0.6377], ["Al", 0.5986, 0.2126, 0.8516], ["B", 0.2314, 0.3553, 0.6118], ["O", 0.3684, 0.8169, 0.654], ["O", 0.9966, 0.247, 0.7044], ["B", 0.4794, 0.1873, 0.6424], ["O", 0.0476, 0.4395, 0.7474], ["O", 0.6894, 0.1093, 0.7673], ["O", 0.4896, 0.6387, 0.804], ["O", 0.5541, 0.3418, 0.8737], ["Al", 0.7778, 0.9768, 0.4936], ["O", 0.7732, 0.9139, 0.7975], ["O", 0.966, 0.8122, 0.8408], ["O", 0.6136, 0.9764, 0.5844], ["B", 0.949, 0.293, 0.6699], ["O", 0.4719, 0.4644, 0.6291], ["O", 0.0063, 0.797, 0.9501], ["O", 0.9072, 0.0303, 0.5084], ["O", 0.9709, 0.2382, 0.6351], ["O", 0.0283, 0.0654, 0.7549], ["O", 0.8543, 0.3823, 0.9834], ["B", 0.1337, 0.8309, 0.6661], ["O", 0.1873, 0.4649, 0.9414], ["Al", 0.408, 0.8333, 0.5384], ["O", 0.6539, 0.4051, 0.6803], ["Al", 0.3465, 0.5903, 0.527], ["O", 0.9791, 0.529, 0.5049], ["Al", 0.3204, 0.0818, 0.7461], ["O", 0.1413, 0.7638, 0.815], ["O", 0.2269, 0.0157, 0.9381], ["O", 0.1835, 0.0347, 0.6201], ["O", 0.4996, 0.3387, 0.7655], ["O", 0.4875, 0.6866, 0.684], ["Al", 0.0988, 0.6099, 0.5172], ["O", 0.0978, 0.727, 0.545], ["O", 0.8442, 0.9024, 0.9616], ["O", 0.1042, 0.1486, 0.9785], ["O", 0.6409, 0.6292, 0.4627], ["O", 0.3213, 0.1536, 0.7897], ["B", 0.3851, 0.7185, 0.6731], ["B", 0.9587, 0.894, 0.9475], ["O", 0.5457, 0.125, 0.8953], ["Al", 0.2878, 0.238, 0.6803], ["O", 0.5996, 0.6442, 0.6294], ["O", 0.6232, 0.99, 0.7039], ["B", 0.8975, 0.9444, 0.6908], ["Al", 0.3108, 0.0269, 0.5968], ["O", 0.9029, 0.4603, 0.8962], ["O", 0.8934, 0.3873, 0.675], ["O", 0.5074, 0.1655, 0.8125], ["O", 0.7815, 0.1577, 0.6734], ["B", 0.6092, 0.9426, 0.5454], ["O", 0.8145, 0.3856, 0.7493], ["B", 0.6982, 0.4939, 0.563], ["Al", 0.5898, 0.2244, 0.7713], ["O", 0.3031, 0.2717, 0.5166], ["B", 0.7044, 0.6457, 0.9481], ["Al", 0.8887, 0.4252, 0.5244]]}, "structure_after_r2scan": {"lattice_angstrom": [[12.219, 0.0, 0.0], [0.0, 12.219, 0.0], [0.0, 0.0, 33.667]], "sites_fractional": [["In", 0.9984, 0.9782, 0.4527], ["In", 0.2225, 0.2209, 0.4584], ["In", 0.0271, 0.5141, 0.4455], ["In", 0.2548, 0.7508, 0.458], ["In", 0.512, 0.9895, 0.4629], ["In", 0.7671, 0.2178, 0.4573], ["In", 0.5226, 0.5161, 0.4386], ["In", 0.7505, 0.7471, 0.4412], ["As", 0.1344, 0.3663, 0.4065], ["As", 0.3841, 0.1264, 0.4157], ["As", 0.1316, 0.8667, 0.4073], ["As", 0.3709, 0.6293, 0.406], ["As", 0.6392, 0.3563, 0.4121], ["As", 0.883, 0.1142, 0.4045], ["As", 0.6117, 0.8758, 0.4063], ["As", 0.8813, 0.6183, 0.4037], ["In", 0.9995, 0.25, 0.3624], ["In", 0.2555, 0.0035, 0.3658], ["In", 0.003, 0.7527, 0.3615], ["In", 0.2494, 0.4986, 0.3617], ["In", 0.4987, 0.247, 0.3647], ["In", 0.7462, 0.9986, 0.3632], ["In", 0.4956, 0.749, 0.3608], ["In", 0.7486, 0.4927, 0.3628], ["As", 0.125, 0.125, 0.3176], ["As", 0.375, 0.375, 0.3176], ["As", 0.125, 0.625, 0.3176], ["As", 0.375, 0.875, 0.3176], ["As", 0.625, 0.125, 0.3176], ["As", 0.875, 0.375, 0.3176], ["As", 0.625, 0.625, 0.3176], ["As", 0.875, 0.875, 0.3176], ["In", 0.0, 0.0, 0.2722], ["In", 0.25, 0.25, 0.2722], ["In", 0.0, 0.5, 0.2722], ["In", 0.25, 0.75, 0.2722], ["In", 0.5, 0.0, 0.2722], ["In", 0.75, 0.25, 0.2722], ["In", 0.5, 0.5, 0.2722], ["In", 0.75, 0.75, 0.2722], ["As", 0.125, 0.375, 0.2268], ["As", 0.375, 0.125, 0.2268], ["As", 0.125, 0.875, 0.2268], ["As", 0.375, 0.625, 0.2268], ["As", 0.625, 0.375, 0.2268], ["As", 0.875, 0.125, 0.2268], ["As", 0.625, 0.875, 0.2268], ["As", 0.875, 0.625, 0.2268], ["In", 0.0, 0.25, 0.1815], ["In", 0.25, 0.0, 0.1815], ["In", 0.0, 0.75, 0.1815], ["In", 0.25, 0.5, 0.1815], ["In", 0.5, 0.25, 0.1815], ["In", 0.75, 0.0, 0.1815], ["In", 0.5, 0.75, 0.1815], ["In", 0.75, 0.5, 0.1815], ["As", 0.125, 0.125, 0.1361], ["As", 0.375, 0.375, 0.1361], ["As", 0.125, 0.625, 0.1361], ["As", 0.375, 0.875, 0.1361], ["As", 0.625, 0.125, 0.1361], ["As", 0.875, 0.375, 0.1361], ["As", 0.625, 0.625, 0.1361], ["As", 0.875, 0.875, 0.1361], ["In", 0.0025, 0.996, 0.0898], ["In", 0.2446, 0.2517, 0.0918], ["In", 0.9989, 0.4997, 0.0927], ["In", 0.25, 0.7558, 0.0903], ["In", 0.4979, 0.0003, 0.0895], ["In", 0.7457, 0.2514, 0.0907], ["In", 0.5017, 0.5022, 0.0923], ["In", 0.7458, 0.7551, 0.0904], ["As", 0.1129, 0.3696, 0.0467], ["As", 0.3708, 0.1337, 0.0452], ["As", 0.1255, 0.873, 0.042], ["As", 0.3993, 0.6469, 0.0482], ["As", 0.6155, 0.3742, 0.0461], ["As", 0.8788, 0.1328, 0.0456], ["As", 0.6108, 0.8649, 0.0414], ["As", 0.8808, 0.6302, 0.0487], ["In", 0.9876, 0.2568, 0.9932], ["In", 0.2261, 0.0332, 0.0018], ["In", 0.0311, 0.7064, 0.0002], ["In", 0.263, 0.5056, 0.0236], ["In", 0.4596, 0.2891, 0.0009], ["In", 0.7465, 0.0018, 0.01], ["In", 0.5154, 0.7307, 0.9843], ["In", 0.7604, 0.4947, 0.0086], ["O", 0.183, 0.883, 0.6983], ["O", 0.4178, 0.5494, 0.5775], ["Al", 0.0319, 0.7355, 0.7353], ["O", 0.3363, 0.4019, 0.9803], ["Al", 0.0192, 0.2145, 0.5044], ["Al", 0.7644, 0.042, 0.8136], ["O", 0.2986, 0.8847, 0.5662], ["O", 0.5348, 0.2205, 0.9547], ["O", 0.6985, 0.0095, 0.9475], ["Al", 0.8349, 0.3567, 0.9319], ["O", 0.3903, 0.2795, 0.7144], ["O", 0.5595, 0.2421, 0.6562], ["O", 0.1802, 0.7615, 0.7534], ["B", 0.9095, 0.3972, 0.8609], ["B", 0.5471, 0.9478, 0.7392], ["B", 0.2173, 0.8619, 0.7367], ["O", 0.6891, 0.0732, 0.4787], ["Al", 0.709, 0.7797, 0.8841], ["B", 0.628, 0.4012, 0.8898], ["O", 0.6355, 0.5572, 0.5588], ["B", 0.7369, 0.6582, 0.7215], ["O", 0.5655, 0.8668, 0.7658], ["O", 0.4538, 0.9445, 0.6183], ["O", 0.6255, 0.5099, 0.8805], ["B", 0.4641, 0.8277, 0.6323], ["O", 0.5793, 0.8116, 0.6478], ["O", 0.7781, 0.9106, 0.8973], ["O", 0.2305, 0.4993, 0.5296], ["Al", 0.0171, 0.2616, 0.5914], ["O", 0.7066, 0.3504, 0.9119], ["O", 0.8954, 0.288, 0.4938], ["O", 0.7686, 0.5591, 0.7096], ["B", 0.0732, 0.5156, 0.7385], ["B", 0.27, 0.9595, 0.493], ["O", 0.8423, 0.7066, 0.8886], ["O", 0.3485, 0.1132, 0.5686], ["Al", 0.6449, 0.0034, 0.8943], ["O", 0.4633, 0.0183, 0.7357], ["O", 0.5624, 0.102, 0.6118], ["B", 0.4078, 0.4557, 0.6014], ["Al", 0.8918, 0.9123, 0.7765], ["O", 0.9585, 0.2119, 0.787], ["O", 0.6312, 0.6011, 0.9825], ["O", 0.2301, 0.1161, 0.7104], ["Al", 0.7921, 0.4215, 0.7061], ["Al", 0.4002, 0.3514, 0.8655], ["O", 0.4531, 0.759, 0.5982], ["O", 0.4063, 0.4452, 0.8292], ["Al", 0.1662, 0.8367, 0.5482], ["Al", 0.9148, 0.587, 0.9157], ["O", 0.3206, 0.7024, 0.796], ["B", 0.6186, 0.2732, 0.6877], ["O", 0.2374, 0.2978, 0.6504], ["O", 0.5047, 0.9205, 0.5251], ["Al", 0.7307, 0.0794, 0.7201], ["O", 0.8537, 0.4331, 0.8298], ["B", 0.3181, 0.1438, 0.5325], ["O", 0.5346, 0.7134, 0.5383], ["O", 0.1392, 0.6272, 0.4694], ["B", 0.2037, 0.6238, 0.6978], ["Al", 0.9675, 0.0275, 0.5602], ["Al", 0.4451, 0.835, 0.8931], ["O", 0.3952, 0.1351, 0.6479], ["O", 0.9575, 0.8254, 0.7071], ["O", 0.9362, 0.2504, 0.9287], ["O", 0.4164, 0.7371, 0.8573], ["Al", 0.6707, 0.7934, 0.7899], ["O", 0.3661, 0.9546, 0.8902], ["O", 0.3373, 0.3826, 0.9103], ["O", 0.2709, 0.9288, 0.7594], ["B", 0.433, 0.3562, 0.7385], ["B", 0.125, 0.9318, 0.6144], ["O", 0.1741, 0.9029, 0.5008], ["O", 0.1223, 0.3156, 0.5029], ["Al", 0.219, 0.354, 0.5392], ["Al", 0.4839, 0.4718, 0.7878], ["O", 0.0829, 0.1688, 0.8923], ["Al", 0.8772, 0.0617, 0.6477], ["O", 0.0114, 0.559, 0.9556], ["Al", 0.6936, 0.867, 0.677], ["B", 0.0005, 0.2402, 0.8937], ["O", 0.3945, 0.0918, 0.9414], ["O", 0.3205, 0.387, 0.5914], ["O", 0.6391, 0.4882, 0.7979], ["O", 0.9109, 0.034, 0.8067], ["O", 0.3656, 0.2185, 0.8529], ["O", 0.0136, 0.6379, 0.8811], ["B", 0.2199, 0.7407, 0.7934], ["O", 0.8471, 0.9715, 0.7316], ["Al", 0.7481, 0.3912, 0.7993], ["B", 0.4909, 0.144, 0.9312], ["O", 0.9562, 0.3711, 0.5712], ["B", 0.0411, 0.7922, 0.8189], ["O", 0.0255, 0.1592, 0.5534], ["Al", 0.5893, 0.6052, 0.512], ["B", 0.2859, 0.4129, 0.9424], ["Al", 0.1017, 0.0764, 0.9301], ["O", 0.4256, 0.796, 0.9427], ["O", 0.9949, 0.8119, 0.7817], ["B", 0.5478, 0.9969, 0.6027], ["B", 0.5911, 0.6966, 0.6659], ["O", 0.108, 0.8361, 0.6349], ["O", 0.0774, 0.128, 0.4683], ["O", 0.5841, 0.8767, 0.8837], ["B", 0.3971, 0.1681, 0.8192], ["O", 0.1227, 0.7014, 0.6853], ["Al", 0.6113, 0.5845, 0.8361], ["O", 0.8458, 0.881, 0.4579], ["O", 0.7958, 0.5781, 0.9496], ["O", 0.6822, 0.2706, 0.8145], ["O", 0.7048, 0.4241, 0.6024], ["O", 0.3105, 0.6429, 0.6919], ["O", 0.347, 0.9068, 0.4709], ["O", 0.1681, 0.5325, 0.7155], ["O", 0.3307, 0.7109, 0.5173], ["Al", 0.5391, 0.6437, 0.587], ["O", 0.9876, 0.0123, 0.6809], ["O", 0.0079, 0.6026, 0.7473], ["O", 0.6624, 0.7194, 0.9295], ["O", 0.9712, 0.3036, 0.8618], ["O", 0.9949, 0.9853, 0.9333], ["B", 0.4083, 0.6883, 0.8222], ["O", 0.6971, 0.8805, 0.5199], ["O", 0.8229, 0.9175, 0.6643], ["O", 0.16, 0.3039, 0.5858], ["B", 0.7795, 0.9378, 0.9361], ["O", 0.6357, 0.211, 0.7206], ["O", 0.7045, 0.0875, 0.8567], ["Al", 0.0805, 0.0952, 0.7116], ["O", 0.8805, 0.0402, 0.5982], ["O", 0.7638, 0.4411, 0.533], ["O", 0.6699, 0.7178, 0.8368], ["O", 0.2857, 0.0688, 0.5031], ["O", 0.6909, 0.7242, 0.6898], ["B", 0.9796, 0.1056, 0.7847], ["O", 0.0768, 0.932, 0.5757], ["O", 0.4164, 0.4654, 0.741], ["Al", 0.9603, 0.3126, 0.7517], ["O", 0.7418, 0.7069, 0.7571], ["B", 0.9467, 0.7203, 0.8724], ["O", 0.173, 0.6093, 0.9855], ["O", 0.4698, 0.5247, 0.4993], ["B", 0.3326, 0.0145, 0.9203], ["B", 0.1208, 0.5397, 0.9585], ["Al", 0.6153, 0.4613, 0.64], ["Al", 0.6017, 0.2003, 0.8547], ["B", 0.2417, 0.3265, 0.6131], ["O", 0.3839, 0.8036, 0.6617], ["O", 0.0066, 0.2274, 0.7083], ["B", 0.501, 0.1585, 0.6401], ["O", 0.0533, 0.4148, 0.7517], ["O", 0.6993, 0.0942, 0.7717], ["O", 0.4921, 0.6234, 0.8072], ["O", 0.5485, 0.3279, 0.8755], ["Al", 0.7833, 0.9671, 0.4937], ["O", 0.7669, 0.8958, 0.8037], ["O", 0.9715, 0.8102, 0.8494], ["O", 0.6215, 0.9413, 0.5806], ["B", 0.9572, 0.272, 0.6741], ["O", 0.4784, 0.4341, 0.6298], ["O", 0.0089, 0.7948, 0.9502], ["O", 0.9126, 0.0104, 0.5122], ["O", 0.9787, 0.2175, 0.639], ["O", 0.05, 0.0525, 0.7599], ["O", 0.8503, 0.3664, 0.9833], ["B", 0.1389, 0.8094, 0.6722], ["O", 0.1778, 0.4543, 0.9421], ["Al", 0.4166, 0.8053, 0.5462], ["O", 0.6608, 0.3821, 0.6838], ["Al", 0.3574, 0.5715, 0.5283], ["O", 0.989, 0.5131, 0.5074], ["Al", 0.3283, 0.0561, 0.749], ["O", 0.1462, 0.7574, 0.823], ["O", 0.2277, 0.0046, 0.9375], ["O", 0.1975, 0.009, 0.6245], ["O", 0.511, 0.3245, 0.7675], ["O", 0.4998, 0.6669, 0.689], ["Al", 0.1103, 0.5919, 0.5196], ["O", 0.1135, 0.7077, 0.5481], ["O", 0.8486, 0.8998, 0.9654], ["O", 0.1079, 0.1414, 0.978], ["O", 0.6478, 0.6227, 0.466], ["O", 0.3297, 0.1375, 0.79], ["B", 0.3973, 0.7057, 0.6814], ["B", 0.9609, 0.8918, 0.9488], ["O", 0.5477, 0.113, 0.8975], ["Al", 0.3099, 0.2117, 0.6818], ["O", 0.6084, 0.6143, 0.6344], ["O", 0.6339, 0.9649, 0.7087], ["B", 0.9081, 0.925, 0.6971], ["Al", 0.3234, 0.0044, 0.6005], ["O", 0.898, 0.4502, 0.8981], ["O", 0.8993, 0.3653, 0.6789], ["O", 0.5134, 0.1508, 0.8148], ["O", 0.7918, 0.1351, 0.6784], ["B", 0.6101, 0.9112, 0.5413], ["O", 0.818, 0.363, 0.7528], ["B", 0.7069, 0.4683, 0.5659], ["Al", 0.599, 0.2093, 0.7745], ["O", 0.3139, 0.2516, 0.5196], ["B", 0.6976, 0.6332, 0.9508], ["Al", 0.9006, 0.4081, 0.5274]]}, "definitions": "The barrier for holes is the channel's valence edge less the insulator's, and that for electrons is the insulator's conduction edge less the channel's. By our own rule, the glass's valence edge passes over one filled level for every 20 anions, which in oxides usually puts it 0.2 to 0.7 eV under the highest, and with nitrogen can put it further. Its conduction edge passes over up to as many empty levels that are spread over fewer than ten atoms.", "run_times": ["r²SCAN and HSE06 on the channel's crystal in our DFT code (8 atoms): 52 s on 16 vCPUs (AMD EPYC).", "melt, quench and vibrations of the glass with PET-MAD, 6 runs (130 atoms): 977 to 2,703 s each on 4 vCPUs (AMD EPYC, Intel Xeon).", "r²SCAN relaxation of the glass in our DFT code, 6 runs (130 atoms): 220 to 573 s each on 16 vCPUs (AMD EPYC, Intel Xeon).", "levels of the glass in our DFT code, once with HSE06 and twice with dielectric-dependent PBE0, 6 runs (130 atoms): 246 to 554 s each on 16 vCPUs (AMD EPYC, Intel Xeon).", "melt and quench of the insulator on the channel with PET-MAD, 10 runs (290 atoms): 828 to 1,614 s each on 16 vCPUs (AMD EPYC, Intel Xeon).", "r²SCAN relaxation of the stack in our DFT code, 10 runs (290 atoms): 211 to 567 s each on 16 vCPUs (AMD EPYC, Intel Xeon)."]}